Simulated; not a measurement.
{"formula": "BaYCuS3", "space_group": "Cmcm", "property": "Seebeck coefficient against doping and temperature", "of": {"carriers": "holes"}, "method": {"name": "Boltzmann equation at a constant relaxation time, on r²SCAN's bands with spin–orbit coupling", "program": "The DFT code and BoltzTraP2 26.3.1", "known_error": "In our only tests with gaps over 1 eV in r²SCAN, on three oxides and TiCoSb, whose gaps reach 2.2 eV, it fell short of all 14 measured coefficients, typically by a third. Our checks add no k-points between the lines that a note describes, so a value can occasionally be off by several times what they show, above all where many bands cross near an edge, as in a supercell."}, "notes": ["Each mass is that of one parabolic band with as many holes and the same conductivity or Seebeck coefficient.", "The values without an axis are for grains of all orientations side by side.", "While one sign of carrier conducts, the coefficient depends on how the relaxation time changes with energy, and not on its length. The second set of values has scattering in proportion to the density of states, which in doped crystals missed measurements by more, nearly always falling short, and sometimes had the wrong sign.", "Doping only moves the Fermi level in the static crystal's bands, which is crude at 10²¹ per cm³. Phonon drag and polarons are left out, and whether the crystal can be so doped or so heated isn't calculated.", "The remaining notes are on the crystal's structure and ground state.", "r²SCAN puts Cu's and Ag's filled d levels too high, so such a compound's gap is typically 0.6 to 1.1 eV too narrow, and can close."], "values": {"net_doping_per_cm3": [1e+18, 1e+19, 1e+20, 1e+21], "seebeck_coefficient_microvolt_per_K": {"300 K": [514, 320, 157, 73], "600 K": [656, 459, 272, 123], "900 K": [728, 532, 338, 162]}, "seebeck_coefficient_with_scattering_by_density_of_states_microvolt_per_K": {"300 K": [438, 243, 73, 17], "600 K": [548, 351, 164, 39], "900 K": [615, 426, 233, 72]}, "seebeck_coefficient_by_axis_microvolt_per_K": {"a": {"300 K": [502, 308, 143, 75], "600 K": [645, 448, 264, 129], "900 K": [727, 532, 338, 170]}, "b": {"300 K": [520, 326, 163, 81], "600 K": [666, 469, 282, 130], "900 K": [733, 538, 343, 163]}, "c": {"300 K": [543, 349, 186, 66], "600 K": [671, 474, 282, 109], "900 K": [726, 529, 333, 147]}}, "conductivity_over_relaxation_time_1e18_per_ohm_m_s": {"300 K": [0.026, 0.26, 2.3, 16], "600 K": [0.019, 0.19, 1.8, 14], "900 K": [0.014, 0.14, 1.4, 11]}, "conductivity_over_relaxation_time_by_axis_1e18_per_ohm_m_s": {"a": {"300 K": [0.049, 0.48, 4.0, 24], "600 K": [0.032, 0.32, 2.9, 22], "900 K": [0.023, 0.23, 2.3, 19]}, "b": {"300 K": [0.012, 0.12, 1.1, 8.3], "600 K": [0.0093, 0.092, 0.89, 7.3], "900 K": [0.0073, 0.072, 0.71, 6.0]}, "c": {"300 K": [0.018, 0.18, 1.8, 16], "600 K": [0.016, 0.16, 1.6, 13], "900 K": [0.012, 0.12, 1.2, 9.9]}}, "undoped_seebeck_coefficient_microvolt_per_K": {"900 K": -444}, "undoped_seebeck_coefficient_with_scattering_by_density_of_states_microvolt_per_K": {"900 K": -759}, "undoped_seebeck_coefficient_by_axis_microvolt_per_K": {"a": {"900 K": -456}, "b": {"900 K": -560}, "c": {"900 K": -298}}, "undoped_conductivity_over_relaxation_time_1e18_per_ohm_m_s": {"900 K": 0.0011}, "undoped_conductivity_over_relaxation_time_by_axis_1e18_per_ohm_m_s": {"a": {"900 K": 0.0018}, "b": {"900 K": 0.00071}, "c": {"900 K": 0.00071}}, "undoped_carriers_of_each_sign_per_cm3": {"900 K": 1.8e+16}, "fermi_level_below_the_valence_band_top_eV": {"300 K": [-0.09, -0.03, 0.05, 0.18], "600 K": [-0.25, -0.13, -0.01, 0.16], "900 K": [-0.45, -0.28, -0.09, 0.12]}, "conductivity_mass_in_electron_masses": {"300 K": [1.1, 1.1, 1.2, 1.8], "600 K": [1.5, 1.5, 1.6, 2.0], "900 K": [2.0, 2.0, 2.0, 2.5]}, "seebeck_mass_in_electron_masses": {"300 K": [1.2, 1.2, 1.4, 2.5], "600 K": [1.8, 1.8, 1.9, 2.3], "900 K": [2.1, 2.1, 2.1, 2.3]}, "highest_power_factor_over_relaxation_time_1e10_W_per_m_K2_s": {"300 K": 8.9, "600 K": 21, "900 K": 30}, "doping_at_that_power_factor_per_cm3": {"300 K": 7e+20, "600 K": 7e+20, "900 K": 9e+20}, "seebeck_coefficient_at_that_power_factor_microvolt_per_K": {"300 K": 86, "600 K": 141, "900 K": 167}, "with_a_coefficient_of_at_least_100_microvolt_per_K": {"highest_power_factor_over_relaxation_time_1e10_W_per_m_K2_s": {"300 K": 8.5}, "doping_at_that_power_factor_per_cm3": {"300 K": 5e+20}, "seebeck_coefficient_at_that_power_factor_microvolt_per_K": {"300 K": 100}}, "gap_of_these_bands_eV": 1.41}, "structure": {"cell": {"a": 4.012, "b": 13.524, "c": 10.242}, "sites": [["Ba", "4c", 0, 0.256, 0.25], ["Y", "4a", 0, 0, 0], ["Cu", "4c", 0, 0.5322, 0.25], ["S", "4c", 0, 0.9347, 0.25], ["S", "8f", 0, 0.3687, 0.5644]], "relaxed_in": "r²SCAN", "starting_structure": "a calculated one from the Materials Project"}, "ground_state": {"method": "r²SCAN", "program": "dft", "energy_above_hull_meV_per_atom": 0, "magnetic_order": "none"}, "notes_on_the_results": {"notes": ["The bands have a gap of 1.41 eV, against a gap of 1.41 eV without spin–orbit coupling.", "Within 0.3 eV of their top, the valence bands have maxima at Γ (one valley), at Γ (one valley, 0.10 eV lower), at Γ (one valley, 0.14 eV lower) and at the zone-boundary point k = (0, 0, 0.5) (one valley, 0.28 eV lower). Here k is in the reciprocal axes of the conventional cell. Valleys with a barrier of under 15 meV between them count as one. Where two bands cross, the interpolation can make the crossing look like a valley.", "The sums count the calculated bands' states within 1.2 eV of the band edges, with BoltzTraP2's limit on the Fermi function's argument (fd._FD_XMAX) set to 60. For the second set, our script finds the mean squared velocity at each energy in bins of 0.005 meV, on up to eight randomly shifted k-meshes.", "BoltzTraP2 interpolated the bands from 335 k-points that symmetry leaves distinct, and misses further points near the edges by about 1 meV. The crystal's lattice planes lie up to 10.2 Å apart, so each k-point near a band edge was put on a line of 12 across the zone, at right angles to those planes. As a check, the sums were repeated with lines of half as many, and with a Fourier series that is smoother from one line to the next, each time with other random shifts. That changes the given tables of Seebeck coefficients and conductivities by 4% or less, with a coefficient's size taken as at least 86 μV/K and at most 500.", "The undoped values hang on the gap, and the coefficient above all on the assumption that electrons and holes have the same relaxation time. At 900 K they hold only for a perfect crystal, since a real one's defects can outnumber so few carriers. At 300 and 600 K so few carriers cross the gap that they aren't given.", "The highest power factor is sought among the dopings of 10¹⁷ to 10²¹ per cm³ that give the coefficient the carriers' own sign, and leave the Fermi level within 0.5 eV of the gap. At 300 K its coefficient is under 100 μV/K in size, so the carriers' own conduction of heat would leave a poor thermoelectric."]}, "run_times": {"this_property": ["r²SCAN+SOC single point with band energies, 4 runs (12 atoms, 48 k-points): from 23 s (bands at 34 k-points) to 99 s (bands at 191 k-points) on 16 vCPUs, summing to 3.0 min.", "BoltzTraP2, band interpolation and Boltzmann transport, 3 runs (12 atoms, 10 bands): from 9 s (335 irreducible k-points) to 10 s (228 irreducible k-points) on 4 vCPUs (AMD EPYC), summing to 29 s.", "BoltzTraP2, band interpolation and search for valleys (12 atoms, 10 bands, 150 irreducible k-points): 2 s on 4 vCPUs (Intel Xeon).", "Together these used 51 vCPU-minutes."]}}